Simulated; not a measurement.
{"property": "adsorption energy", "adsorbate": "AlHMe2", "adsorbate_name": "hydridodimethylaluminium", "adsorbate_formula": "C2H7Al", "surface": "bare NiAl(110)", "series": ["Adsorption of compounds of Al on bare NiAl(110), changing the ligands", "Adsorption of AlHMe2 on bare silicides and aluminides, changing the compound"], "definition": "The energy of the slab with one adsorbate, less those of the relaxed clean slab and the free adsorbate, so that a negative one means binding. It has no zero-point, thermal or spin–orbit term.", "method": "Plane-wave PAW DFT, with a dipole correction and Gaussian smearing of 0.2 eV, extrapolated to none. r²SCAN+rVV10 relaxed the slabs at a cutoff of 570 eV with a shifted 2×2 mesh, and their energies are single points with a Γ-centred 3×3 mesh. rev-vdW-DF2 and vdW-DF2 each relaxed the lowest structure and its references again, with no search of its own (so a looser form may be lower in it) and with the slab scaled to its own lattice, at 510 eV (570 for vdW-DF2). The free adsorbate is in a box, at Γ with 0.01 eV of smearing, relaxed from a conformer that the learned potential OrbMol chose. The DFT code's cutoffs are the middle of a smooth edge, and its single points have its search for lower electronic states. The slab's runs have no spin.", "slab": "The slab was cut from the bulk crystal, with 4 atomic layers. The lowest 2 are held at the bulk's places. Its cell has 32 Ni and 32 Al, and one adsorbate on one side, which is 1.08 per nm².", "search": "The learned potential PET-MAD with D3 and another learned potential proposed poses from 240 starts and 48 further moves. DFT took a few steps in 10 trials, and went on to relax 3. The search was for the whole molecule, and didn't look for its reactions, whose products may lie much lower. Starts were put in contact, so a barrier may lie between the gas and a structure here.", "known_errors": "Against 16 measured energies of NH₃ and small organic molecules on Cu, Ag, Au and Pt, r²SCAN+rVV10 failed our check. It missed them by 0.22 eV on average (31% of their mean), always binding too strongly, and changes between like cases by 0.22 eV (42%). The other methods' errors in the energies were 11% in rev-vdW-DF2, 34% in vdW-DF2 and 55% in RPBE (4 cases). None of those adsorbates had Al. Against the RPA on its own structures, on Cu, Ru, Mo and TiN, r²SCAN+rVV10 bound molecules more strongly by 0.42 eV on average (44%, in 38 cases), and atoms and radicals by 0.45 eV (12%, in 17). rev-vdW-DF2 did so by 21% and 13%. In 70 random cases, two searches that were at least as thorough as this one differed by over 0.05 eV in five (by up to 1.2 eV, or about 50%), and in a sixth only one of them found a minimum with the molecule whole. So a lower structure is missed in a few per cent or more. In 25 cases, 1.3 to 2 times the area moved the energy by 0.02 eV on average (1%), and 0.19 at most. On ten metallic faces two more held layers moved CO's and O's energies by 0.06 eV on average (2%), and by 0.13 at most.", "notes": ["The energies count from a single molecule, but its vapour can be largely dimers or larger clusters, from which it would bind less strongly."], "doubts": ["Some of these results are doubtful; see the notes after them."], "adsorption_energy_eV": {"r²SCAN+rVV10": -2.07, "rev-vdW-DF2": -1.78, "vdW-DF2": -0.96}, "agreement": "The 3 functionals agree on the sign. They span 1.11 eV, or 54% of r²SCAN+rVV10's value.", "in_r²SCAN+rVV10": {"geometry": {"about": "A bond here is a distance within 0.4 Å of the sum of two covalent radii, or 0.3 Å with H.", "binding": "1 of its H is bonded to 1 Ni of the surface; its Al is bonded to 2 Ni of the surface.", "bonds_to_the_surface": {"adsorbate H (which had bonds to 1 Al) to surface Ni": {"ang": [1.52], "bond_index_ICOBI": [0.29]}, "adsorbate Al (which had bonds to 2 C and 1 H) to surface Ni": {"ang": [2.52, 2.54], "bond_index_ICOBI": [0.19, 0.27]}}, "height_of_its_lowest_Al_over_the_outermost_Al_and_Ni_ang": 2.1, "its_most_changed_bonds_free_and_adsorbed_ang": {"Al–H": [[1.591, 1.921]], "Al–C": [[1.948, 1.98], [1.948, 1.979]]}, "angles_free_and_adsorbed_deg": {"at its bonded Al": [[118.6, 119.0, 122.4], [103.0, 103.3, 111.7]]}, "largest_move_in_the_slab_but_for_H_ang": {"Ni": 0.16}, "shortest_distance_to_its_periodic_images_ang": 5.83}, "parts_of_the_energy_eV": {"straining_the_slab": 0.15, "straining_the_adsorbate": 1.41, "between_its_periodic_images_without_the_slab": -0.01, "joining_the_two_in_those_shapes": -3.62}, "rVV10's_term_within_the_whole_eV": -0.33, "bader_charges_e": {"net_on_the_adsorbate's_atoms": 0.26, "at_its_closest_bonds_before_and_after": {"adsorbate H (which had bonds to 1 Al)": [-0.77, -0.43], "adsorbate Al (which had bonds to 2 C and 1 H)": [2.32, 2.21], "surface Ni": [-1.81, -1.57]}}, "dipole_of_the_free_adsorbate_debye": 0.69, "work_function_clean_and_covered_eV": [4.87, 4.71], "d_band_centre_of_the_clean_site_from_the_fermi_level_eV": {"Ni": -1.65}, "other_relaxed_structures": [{"binding": "Its Al is bonded to 1 Al and 1 Ni of the surface; 1 of its H is bonded to 1 Al of the surface.", "closest_bonds": ["adsorbate Al (which had bonds to 2 C and 1 H) to surface Ni, 2.53 Å", "adsorbate H (which had bonds to 1 Al) to surface Al, 1.73 Å"], "energy_from_the_same_zero_eV": -1.54}, {"binding": "It is split into C2H6Al (bonded to the surface's Ni) and H (bonded to the surface's Ni). Within the adsorbate 1 Al–H bond opened.", "energy_from_the_same_zero_eV": -1.68}], "structure": {"about": "In Å, from the slab's nearest atom, with z along the outward normal.", "cell_ang": [[11.43, 0.0, 0.0], [-5.715, 8.082, 0.0], [0.0, 0.0, 27.0]], "adsorbate": ["Al 1.48 -0.01 2.04", "H -0.35 0.02 1.48", "C 1.58 -1.64 3.16", "H 0.90 -1.48 4.01", "H 2.59 -1.74 3.56", "H 1.32 -2.60 2.72", "C 1.65 1.64 3.13", "H 2.67 1.70 3.53", "H 1.43 2.61 2.68", "H 0.97 1.52 3.99"], "nearest_atoms_of_the_slab": ["Ni 0.00 0.00 0.00", "Ni 2.80 -0.01 -0.13", "Al -1.46 2.03 0.01", "Al 1.44 2.07 0.00", "Al -1.46 -2.04 0.01", "Al 1.45 -2.08 0.01", "Ni -2.92 -0.01 -0.18", "Ni -0.02 -4.05 -0.17", "Ni 2.86 4.04 -0.17", "Ni -0.03 4.04 -0.17", "Ni 2.86 -4.06 -0.17", "Al -1.43 -0.01 -2.05", "Al 4.27 2.01 0.04"]}}, "as_the_other_functionals_relaxed_it": {"rev-vdW-DF2": {"lattice_longer_by_percent": 0.8, "bond_from_its_H_to_Ni_ang": 1.55}, "vdW-DF2": {"lattice_longer_by_percent": 2.8, "bond_from_its_H_to_Ni_ang": 1.59}}, "orbital_levels_from_the_vacuum_eV": {"about": "An empty level within 1.2 eV of the vacuum is left out.", "r²SCAN+rVV10": {"free_adsorbate": {"highest_filled": -6.74, "lowest_empty": -1.21}}}, "notes_on_the_results": {"doubts": ["It counts as whole, but has 1 Al–H bond stretched by over 18%, and so has gone part of the way to a reaction."]}, "runs_below": "They are those on the slab with its adsorbate, and any that ran out of memory. The references' had like inputs, and are left out with their warnings. The first steps were stopped after six on purpose, which the DFT code can call a failure.", "run_times": ["relaxations with a learned potential, and not DFT (74 atoms): 28 s on one shared H100.", "search for poses with the learned potential PET-MAD-S 1.6.0 and D3 (74 atoms): 798 s on 16 vCPUs (AMD EPYC).", "r²SCAN+rVV10 first steps from several poses in the DFT code, 3 runs (74 atoms): 301 to 591 s each on 8 vCPUs (AMD EPYC).", "r²SCAN+rVV10 relaxation, 2 runs (74 atoms): 62 to 63 s each on 8 vCPUs (AMD EPYC).", "r²SCAN+rVV10 single point, 3 runs (74 atoms): 296 to 482 s each on 8 vCPUs (AMD EPYC).", "rev-vdW-DF2 relaxation (74 atoms): 93 s on 8 vCPUs (AMD EPYC).", "rev-vdW-DF2 single point (74 atoms): 85 s on 8 vCPUs (AMD EPYC).", "vdW-DF2 relaxation (74 atoms): 139 s on 8 vCPUs (AMD EPYC).", "vdW-DF2 single point (74 atoms): 88 s on 8 vCPUs (AMD EPYC)."]}